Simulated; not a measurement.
{"formula": "Cs2SrBr2Cl2", "space_group": "I4/mmm", "property": "Bader charges", "method": {"name": "r²SCAN+rVV10, with Bader's analysis of the density", "program": "our DFT code", "known_error": "In our tests on over 100 crystals, our DFT code's and VASP's mean charges of an element differed by 0.01 e in the median, and by about 0.3 e at most, in perchlorates, where our DFT code's match a calculation with all the electrons."}, "notes": ["A Bader charge is not an oxidation state: in a salt it's usually smaller, and in an alloy it also counts how the atoms share the space.", "Our own script averages the atoms' charges, and gives any maximum of the density on a bond between two like atoms of a non-metal or metalloid to those atoms.", "The remaining notes are on the crystal's structure and ground state.", "The gap of a halide in r²SCAN+rVV10 is typically 25 to 35% too narrow, by our tests."], "structure": {"cell": {"a": 5.58, "c": 18.066}, "sites": [["Cs", "4e", 0, 0, 0.362], ["Sr", "2a", 0, 0, 0], ["Br", "4e", 0, 0, 0.1664], ["Cl", "4c", 0, 0.5, 0]], "relaxed_in": "r²SCAN+rVV10", "starting_structure": "a calculated one, made by putting other elements into a structure from the Materials Project or the Crystallography Open Database and relaxing it with the learned potential PET-OMat"}, "values": {"mean_charges_e": {"Cs": 0.87, "Sr": 1.59, "Br": -0.83, "Cl": -0.83}, "mean_basin_volumes_Å3": {"Cs": 41.3, "Sr": 17.8, "Br": 48.9, "Cl": 34.8}}, "ground_state": {"method": "r²SCAN+rVV10", "program": "our DFT code", "energy_above_hull_meV_per_atom": 29, "magnetic_order": "none"}, "notes_on_the_results": {"notes": ["The basins leave out 5% of the cell, where the density is under 0.001 electrons per bohr³."]}, "run_times": {"this_property": ["Our DFT code, r²SCAN+rVV10 single point with Bader charges (7 atoms, 147 k-points): 20 s on 4 vCPUs (Intel Xeon)."]}}